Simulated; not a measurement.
{"formula": "C8H20Br4N2Pb", "space_group": "P2_1/c", "property": "electric field gradients and quadrupole couplings", "method": {"name": "r²SCAN+rVV10", "program": "dft", "known_error": "In our tests on 74 crystals, 83 quadrupole couplings of various elements lay typically 10% from the measured ones, and within 25% four times in five, though small ones can be far off."}, "notes": ["The gradients are for atoms at rest. Vzz is the tensor's principal value of largest size. A coupling is the size of eQVzz/h, for the isotope's tabulated quadrupole moment Q (Stone, IAEA, INDC(NDS)-0833, 2021). A site's number counts its element's sites in the structure's order.", "Spin–orbit coupling is left out, which can move the gradients at and beside Pb. In our tests it moved some heavy elements' by next to nothing, and Bi's in Bi₂Se₃ by over half.", "We haven't compared a gradient at Pb with measurement, so the known error doesn't cover it.", "Our tests had no ²H, and no ¹⁴N in a molecule. Where water or a CH₃, NH₃ or NH₄ group turns, a measured coupling is an average, and can be far smaller.", "The remaining notes are on the crystal's structure and ground state.", "Without spin–orbit coupling, the gap in r²SCAN+rVV10 of a halide of Tl or Pb is typically about 10% too narrow.", "With spin–orbit coupling a gap in r²SCAN+rVV10 is usually too narrow, so it needn't be nearer the real one than the gap without."], "values": {"sites": {"N": {"Vzz_1e21_V_per_m2": 1.47, "asymmetry": 0.38, "isotope": "14N", "quadrupole_coupling_size_MHz": 0.724, "highest_NQR_line_MHz": 0.612}, "H1": {"Vzz_1e21_V_per_m2": 3.13, "asymmetry": 0.03, "isotope": "2H", "quadrupole_coupling_size_MHz": 0.216, "highest_NQR_line_MHz": 0.164}, "H2": {"Vzz_1e21_V_per_m2": 2.71, "asymmetry": 0.03, "isotope": "2H", "quadrupole_coupling_size_MHz": 0.187, "highest_NQR_line_MHz": 0.142}, "H3": {"Vzz_1e21_V_per_m2": 2.66, "asymmetry": 0.08, "isotope": "2H", "quadrupole_coupling_size_MHz": 0.184, "highest_NQR_line_MHz": 0.142}, "H4": {"Vzz_1e21_V_per_m2": 2.7, "asymmetry": 0.02, "isotope": "2H", "quadrupole_coupling_size_MHz": 0.187, "highest_NQR_line_MHz": 0.141}, "H5": {"Vzz_1e21_V_per_m2": 2.67, "asymmetry": 0.07, "isotope": "2H", "quadrupole_coupling_size_MHz": 0.184, "highest_NQR_line_MHz": 0.142}, "H6": {"Vzz_1e21_V_per_m2": 2.61, "asymmetry": 0.03, "isotope": "2H", "quadrupole_coupling_size_MHz": 0.18, "highest_NQR_line_MHz": 0.137}, "H7": {"Vzz_1e21_V_per_m2": 2.74, "asymmetry": 0.04, "isotope": "2H", "quadrupole_coupling_size_MHz": 0.19, "highest_NQR_line_MHz": 0.144}, "H8": {"Vzz_1e21_V_per_m2": 2.72, "asymmetry": 0.05, "isotope": "2H", "quadrupole_coupling_size_MHz": 0.188, "highest_NQR_line_MHz": 0.143}, "H9": {"Vzz_1e21_V_per_m2": 2.67, "asymmetry": 0.03, "isotope": "2H", "quadrupole_coupling_size_MHz": 0.184, "highest_NQR_line_MHz": 0.14}, "H10": {"Vzz_1e21_V_per_m2": 2.67, "asymmetry": 0.02, "isotope": "2H", "quadrupole_coupling_size_MHz": 0.185, "highest_NQR_line_MHz": 0.139}, "Pb": {"Vzz_1e21_V_per_m2": -8.15, "asymmetry": 0.27}, "C1": {"Vzz_1e21_V_per_m2": 4.15, "asymmetry": 0.1}, "C2": {"Vzz_1e21_V_per_m2": 0.62, "asymmetry": 0.23}, "C3": {"Vzz_1e21_V_per_m2": -0.61, "asymmetry": 0.64}, "C4": {"Vzz_1e21_V_per_m2": -0.39, "asymmetry": 0.54}, "Br1": {"Vzz_1e21_V_per_m2": 17.7, "asymmetry": 0.37, "Vzz_axis": "at 70° to the line to its nearest atom, an H", "isotope": "79Br", "quadrupole_coupling_size_MHz": 132, "highest_NQR_line_MHz": 67.4}, "Br2": {"Vzz_1e21_V_per_m2": 7.81, "asymmetry": 0.13, "Vzz_axis": "at 89° to the line to its nearest atom, an H", "isotope": "79Br", "quadrupole_coupling_size_MHz": 58.3, "highest_NQR_line_MHz": 29.2}}}, "structure": {"cell": {"a": 11.909, "b": 8.15, "c": 8.235, "beta": 96.5}, "sites": [["N", "4e", 0.2035, 0.0803, 0.6221], ["H", "4e", 0.1184, 0.0579, 0.6119], ["H", "4e", 0.2158, 0.1973, 0.5783], ["H", "4e", 0.206, 0.5749, 0.9196], ["H", "4e", 0.2315, 0.0781, 0.7459], ["H", "4e", 0.2678, 0.6576, 0.1072], ["H", "4e", 0.3617, 0.1141, 0.4052], ["H", "4e", 0.3788, 0.6666, 0.7982], ["H", "4e", 0.4131, 0.1747, 0.6997], ["H", "4e", 0.4455, 0.7328, 0.9889], ["H", "4e", 0.4645, 0.5267, 0.2328], ["Pb", "2a", 0, 0, 0], ["C", "4e", 0.2613, 0.5475, 0.0313], ["C", "4e", 0.3759, 0.0112, 0.4917], ["C", "4e", 0.4336, 0.6267, 0.9065], ["C", "4e", 0.4523, 0.0719, 0.6415], ["Br", "4e", -0.0028, 0.685, 0.1864], ["Br", "4e", 0.2549, 0.0272, 0.0252]], "relaxed_in": "r²SCAN+rVV10", "starting_structure": "a measured one from the Crystallography Open Database"}, "ground_state": {"method": "r²SCAN+rVV10", "program": "dft", "energy_above_hull_meV_per_atom": 46, "magnetic_order": "none"}, "notes_on_the_results": {"notes": ["By Löwdin's projections, Br1's p orbital along the axis of Vzz holds 1.69 electrons, and the two across it 1.92 each on average; Br2's p orbital along the axis of Vzz holds 1.80 electrons, and the two across it 1.89 each on average. These counts move charge from anions to cations, so they compare only between sites with like neighbours, and to about 0.03 electron. In our tests such counts followed large changes of a gradient, but not always those of about 10%."]}, "run_times": {"this_property": ["r²SCAN+rVV10 single point with electric field gradients (70 atoms, 60 k-points): 18 s on 16 vCPUs (AMD EPYC).", "r²SCAN+rVV10 single point (70 atoms, 60 k-points): 42 s on 16 vCPUs (AMD EPYC).", "Together these used 16 vCPU-minutes."]}}